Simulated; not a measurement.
{"formula": "Li2PbMgO4", "space_group": "I-4m2", "property": "relaxed structure and formation energy", "method": {"name": "r²SCAN", "program": "dft", "known_error": "On oxides and halides in our tests, it missed measured formation enthalpies by 0.07 eV per atom and volumes by 1% on average. Its competing phases and elements may have used any of our builds. Put on one zero, their energies agreed within 0.13 meV per atom in nine of ten, but about one magnetic run in fifty ended in another state."}, "notes": ["A learned potential took the relaxation's first steps, and DFT finished it. No distortion of lower symmetry was looked for, except any that an order of spins or orbitals brings, so the crystal may be unstable against one.", "The values with spin–orbit coupling rest on a further run, with no atom moved. All the others leave it out. In our tests on four compounds of Pb, formation energies lay 0.12 eV per atom below measured enthalpies on average without the coupling, and 0.03 below with it.", "The hull is built from a list of measured and predicted phases of these elements, in the same method. Most of those were relaxed by a learned potential and then loosely by DFT, which in a few left the potential's cell as it was.", "Without spin–orbit coupling, which lowers free atoms of Tl, Pb, Bi and Po, the cohesive energy is too high.", "A label such as Li1 counts that element's sites, in the structure's order.", "The formation energy is relative to bcc Li, fcc Pb, hcp Mg and O₂ molecules.", "Our list of phases has no other structure of this formula, so none was compared.", "The gap in r²SCAN is typically 20 to 30% too narrow, by our tests."], "structure": {"cell": {"a": 4.341, "c": 8.838}, "sites": [["Li", "2a", 0, 0, 0], ["Li", "2c", 0, 0.5, 0.25], ["Pb", "2b", 0, 0, 0.5], ["Mg", "2d", 0, 0.5, 0.75], ["O", "4e", 0, 0, 0.2606], ["O", "4f", 0, 0.5, 0.5153]], "relaxed_in": "r²SCAN", "before_relaxation": {"source": "a calculated one, made by putting other elements into a structure from the Materials Project or the Crystallography Open Database and relaxing it with the learned potential PET-OMat", "space_group": "I-4m2", "cell": {"a": 4.384, "c": 9.06}, "sites": [["Li", "2a", 0, 0, 0], ["Li", "2c", 0, 0.5, 0.25], ["Pb", "2b", 0, 0, 0.5], ["Mg", "2d", 0, 0.5, 0.75], ["O", "4e", 0, 0, 0.2631], ["O", "4f", 0, 0.5, 0.5186]]}}, "values": {"formation_energy_eV_per_atom": -1.919, "energy_above_hull_meV_per_atom": 11, "cohesive_energy_eV_per_atom": 4.3, "band_gap_eV": 1.82, "gap_is_direct": false, "least_direct_gap_eV": 2.19, "density_g_per_cm3": 6.17, "volume_Å3_per_atom": 10.41, "magnetic_order": "none", "formation_energy_with_spin_orbit_eV_per_atom": -1.889, "band_gap_with_spin_orbit_eV": 1.82, "least_direct_gap_with_spin_orbit_eV": 2.2, "dimensions_of_bonding": 3, "is_polar": false, "nearest_neighbours_Å": {"Mg–O": 2.07, "Pb–O": 2.12, "Li–O": 2.17}, "neighbours": {"Li1": "6 O (4 at 2.17 and 2 at 2.30 Å) [LiO₆ octahedron, angles 86 to 94°]", "Li2": "6 O (4 at 2.17 and 2 at 2.34 Å) [LiO₆ octahedron]", "Pb": "6 O (2 at 2.12 and 4 at 2.17 Å) [PbO₆ octahedron, angles 86 to 94°]", "Mg": "6 O (2 at 2.07 and 4 at 2.17 Å) [MgO₆ octahedron]", "O1": "1 Pb at 2.12 Å, 3 Li (2 at 2.17 and 1 at 2.30 Å) and 2 Mg at 2.17 Å", "O2": "1 Mg at 2.07 Å, 3 Li (2 at 2.17 and 1 at 2.34 Å) and 2 Pb at 2.17 Å"}, "shortest_distances_of_other_pairs_Å": {"Li–Pb": 3.07, "Li–Mg": 3.07, "Li–Li": 3.1, "Pb–Mg": 3.1}, "lowest_mixture_of_other_formulas": [{"formula": "Li2PbO3", "space_group": "C2/c", "share_of_atoms": 0.75, "formation_energy_eV_per_atom": -1.583, "structure_is_from": "the Materials Project"}, {"formula": "MgO", "space_group": "Fm-3m", "share_of_atoms": 0.25, "formation_energy_eV_per_atom": -2.973, "structure_is_from": "the Materials Project"}], "energy_above_that_mixture_meV_per_atom": 11}, "notes_on_the_results": {"notes": ["Through its 6 O, Li1 shares edges with 4 Li, 4 Pb and 4 Mg, and corners with 4 Li (Li–O–Li 173°) and 2 Pb. Through its 6 O, Li2 shares edges with 4 Li, 4 Pb and 4 Mg, and corners with 4 Li (Li–O–Li 175°) and 2 Mg. Through its 6 O, Pb shares edges with 8 Li and 4 Mg, and corners with 2 Li and 4 Pb (Pb–O–Pb 173°). Through its 6 O, Mg shares edges with 8 Li and 4 Pb, and corners with 2 Li and 4 Mg (Mg–O–Mg 175°).", "No moments survive from a start with parallel spins.", "The band gap is indirect, from a point near k = (0.54, 0.46, 0) to Γ. The least direct gap lies at Γ. Here k is in the reciprocal axes of the conventional cell."]}, "run_times": {"relaxation_and_ground_state": ["The learned potential PET-MAD, first guess at the structure, which DFT may not use (8 atoms): 9 s on 4 vCPUs (Intel Xeon).", "r²SCAN single point, 3 runs (8 atoms): from 7 s (75 k-points) to 10 s (128 k-points, spin-polarised) on 4 vCPUs (Intel Xeon), summing to 26 s.", "r²SCAN relaxation (8 atoms, 128 k-points, 6 steps): 10 s on 4 vCPUs (Intel Xeon).", "r²SCAN single point with band energies, 3 runs (8 atoms, 128 k-points): from 5 s (bands at 10 k-points) to 9 s (bands at 7 k-points) on 4 vCPUs (Intel Xeon), summing to 22 s.", "r²SCAN+SOC single point with band energies (8 atoms, 75 k-points, bands at 11 k-points): 9 s on 4 vCPUs (Intel Xeon).", "Together these used 5.1 vCPU-minutes."]}}